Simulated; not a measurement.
{"fragment": "CH3", "formula": "CH3", "covered_by": "CO*, 12 in the cell, or 9.7 a nm²", "face": "tetragonal MoSi₂(112)", "about": "Part of a network of reactions for the thermal atomic layer deposition of MoSi2 on itself. The slab was cut from the crystal at rev-vdW-DF2's lattice (a = 3.215, c = 7.867 Å), and is 8.3 Å thick, with its lowest 57% of atoms held and Si outermost. In rev-vdW-DF2 it had the lowest surface energy of 19 endings of 9 low-index faces that aren't polar, each in its smallest cell, at chemical potentials midway between those of the film's equilibria with its two neighbouring solids. In rev-vdW-DF2's tests of this slab with Cl, CO and an adatom, a finer k-mesh than the energies' moved an energy of adsorption by up to 0.02 eV (1.8%), a wider cell (where the site was the same) by 0.03 eV (2.3%), and more held layers by 0.09 eV (7.4%), where the percentages are of those energies' mean size. Its outer atoms shift off their symmetric places, in patterns that lie within 0.02 eV a cell of one another. The film is taken to be this form of the crystal, though it may grow in another, or be amorphous.", "method": "Plane-wave PAW DFT in our DFT code. rev-vdW-DF2 made the structures and vibrations, from starts that learned potentials proposed, and r²SCAN+rVV10, optB88-vdW and RPBE are single points on those structures. optB88-vdW is close kin to rev-vdW-DF2, so their agreement shows little. RPBE has no dispersion, so it binds large fragments too weakly, to the slab and to each other. A star marks what is adsorbed. Energies are electronic, with no zero-point energy unless they say so. PET-MAD ran with D3 dispersion. The slab is Mo24Si60, with its lowest 48 atoms held, in a cell of 1.24 nm² by 25 Å, with a dipole correction. Its k-mesh is 2×2 shifted for structures and 3×3 for energies, which are extrapolated from a Gaussian smearing of 0.2 eV. Each energy had a search for lower electronic states. rev-vdW-DF2's also tested for a magnet, and the other methods have spin only where it found one. In a bond or a structure the slab's atoms are marked (s) and the layer's (l), and z is from the slab's highest atom under the layer alone. Atoms count as bonded within 1.22 times the sum of their covalent radii plus 0.1 Å, and hollows of different stacking aren't told apart. Wavenumbers are with the slab held still, so by the reduced mass the stretch of a bond to one of its atoms is too low, by up to about half where that atom is much the lighter. The layer is held still too, so the stretch of a heavy atom's bond to one of its light atoms can be several times too low. The layer's copies are spectators, and whatever the equation names is added to them. Every structure has that same count, which stay whole on the slab but are arranged anew, and its energy is taken against the layer alone, as its own search arranged it, which needn't be the lowest way. What is added can squeeze the spectators into the rest of a small cell, which can cost more than on a wide face at this coverage. Only a metal atom that is added, bare or in a complex, may bond to spectators, and not if one of its ligands is their like. Any other bond to one counts as another species, and so as another step. Whether such a layer would form, or last at a process's temperature, isn't tested here.", "the_layer_alone_in_rev-vdW-DF2": {"copies_by_their_bonds": {"C to 2 Si": 5, "C to 1 Mo": 3, "C to 1 Mo and 1 Si": 2, "C to 2 Si; O to 1 Si": 1, "C to 1 Si": 1}, "it_rebuilds_the_face": "It moves atoms of the slab by up to about 1.7 Å."}, "known_errors": ["Against 9 binding energies of H, O and small molecules on Ru, Rh and Ir, derived from measurements, the mean absolute error was 0.33 eV (29% of the mean size) in rev-vdW-DF2, 0.49 (43%) in r²SCAN+rVV10, 0.33 (29%) in optB88-vdW and 0.29 (25%) in RPBE. In rev-vdW-DF2, all of them were too strong. RPBE's error is mostly that of NH₃ and two alkanes, which it binds too weakly or not at all. In rev-vdW-DF2, 7 differences between them of over 0.2 eV (0.61 on average) were 25% off, and 100% had the right sign. So rev-vdW-DF2 missed our pass mark (0.2 eV and 25%, with differences under 50% off and 85% right in sign). Trends between faces are barely tested. No measured case had a halogen, a precursor or a large ligand, or was on Mo or a compound.", "That check is of clean faces. Among spectators only two values were checked, water's binding among O on Ru and CO's barrier to burning among O on Rh (with 0.44 of a layer, against the measured 0.5), and the mean absolute error was 0.18 eV (20% of the mean size) in rev-vdW-DF2, 0.33 (37%) in r²SCAN+rVV10, 0.18 (21%) in optB88-vdW and 0.27 (30%) in RPBE. These are too few for a pass.", "A lower arrangement may exist. A fragment that is no step's reactant has seldom had such a start.", "Of 161 random states and tops on covered faces, a search twice as long from another seed found one lower by over 0.1 eV for 29 (18%), by 1.12 eV at most, and only a higher one for 25. It found one for 1 of the 2 that had none.", "In 14 random cases with no spin in the narrower cells, VASP's r²SCAN+rVV10 gave the saddles' heights over their two ends within 0.008 eV of this program's on average (1.0% of their mean size), and 0.04 eV at worst."], "search": "The learned potential PET-MAD relaxed 124 starts, and then 96 changes to the lowest. Some were set aside, as two spectators came within bonding distance (27 starts); it bonded to a spectator (20 starts); one of the slab's atoms left its site (2 starts); a spectator rose out of contact with the slab (1 start). Another learned potential relaxed the lowest again. DFT relaxed 5 of the proposed structures.", "reaction": "CH3(g) → CH3*", "its_energy_eV": {"covered": {"r²SCAN+rVV10": -2.14, "optB88-vdW": -2.14, "RPBE": -1.41, "signs": "agree"}, "clean": {"rev-vdW-DF2": -2.84, "r²SCAN+rVV10": -2.8, "optB88-vdW": -2.82, "RPBE": -2.48}}, "rise_from_the_clean_face_eV": {"r²SCAN+rVV10": 0.66, "optB88-vdW": 0.68, "RPBE": 1.07, "signs": "agree"}, "in_rev-vdW-DF2": {"bonded": "C to 1 Si", "bonded_on_the_clean_face": "C to 1 Si", "bonds_to_the_slab_Å": {"C1–Si(s)": [1.9]}, "own_bonds_Å": {"C1–H2": 1.1, "C1–H3": 1.1, "C1–H4": 1.1}, "bader_charge_e": -0.55, "bader_charges_e": {"C1": -0.71, "H2": 0.05, "H3": 0.04, "H4": 0.07}, "work_function_eV": {"the_layer_alone": 6.0, "with_it": 5.63}, "to_the_nearest_spectators_Å": ["H2–O(l) 2.29", "H4–O(l) 2.42", "C1–C(l) 2.94"], "structure_Å": "C1 0.00 0.00 1.58; H2 0.00 1.04 1.94; H3 -0.96 -0.46 1.85; H4 0.82 -0.54 2.09; Si(s) 0.20 -0.04 -0.30; O(l) 2.01 2.01 1.48; O(l) 2.83 -1.34 1.00; C(l) -0.73 -2.57 0.34"}, "doubts": ["Some of these results are doubtful; see the notes after them."], "notes_on_the_results": {"doubts": ["CH3*, with the layer, moves an atom of the slab by about 1.67 Å, so it doesn't simply lie on the face as that was cut.", "In rev-vdW-DF2 2 of 5 starts of CH3* didn't stay as they were. The lowest of those moved an atom of the surface by 2.6 Å, 1.13 eV below the given state, which may be short-lived."]}, "run_times": ["a search for a fragment's layers with the learned potential PET-MAD (128 atoms): 5,764 s on 16 vCPUs (AMD EPYC).", "anneals by molecular dynamics, and relaxations with a learned potential, and not DFT (108 atoms): 107 s on one shared H100.", "relaxations with a learned potential, and not DFT, 2 runs (108 to 112 atoms): 2 to 3 s each on one shared H100.", "rev-vdW-DF2 relaxation of a slab in our DFT code, 10 runs (108 to 112 atoms): 109 to 396 s each on 16 vCPUs (AMD EPYC, Intel Xeon).", "rev-vdW-DF2 single point on a slab in our DFT code, with a search for lower electronic states, 3 runs (108 to 112 atoms): 59 to 674 s each on 16 vCPUs (AMD EPYC, Intel Xeon).", "a search for a fragment's poses with the learned potential PET-MAD (88 atoms): 159 s on 16 vCPUs (AMD EPYC).", "a search for a fragment's poses among spectators with the learned potential PET-MAD (112 atoms): 1,062 s on 16 vCPUs (Intel Xeon).", "r²SCAN+rVV10 single point on a slab in our DFT code, with a search for lower electronic states, 2 runs (108 to 112 atoms): 178 to 187 s each on 16 vCPUs (AMD EPYC).", "optB88-vdW single point on a slab in our DFT code, with a search for lower electronic states, 2 runs (108 to 112 atoms): 57 s each on 16 vCPUs (AMD EPYC).", "RPBE single point on a slab in our DFT code, with a search for lower electronic states, 2 runs (108 to 112 atoms): 32 to 50 s each on 16 vCPUs (AMD EPYC).", "rev-vdW-DF2 force constants of an adsorbate by finite differences in our DFT code (112 atoms): 399 s on 16 vCPUs (AMD EPYC)."]}